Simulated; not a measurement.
{"formula": "PrRu4Sb12", "space_group": "Im-3", "property": "electron–phonon coupling and superconductivity", "method": {"name": "An attempt at harmonic phonons and their coupling to the electrons by linear response in r²SCAN, without spin–orbit coupling, and then at the isotropic Eliashberg equations, with an assumed μ* of 0.13, the conventional value (arXiv:cond-mat/9604124), which we take at the phonons' root mean square energy", "program": "our DFT code"}, "notes": ["Our DFT code relaxed the crystal again in r²SCAN, where its volume is the same. Linear response gave its harmonic phonons and their coupling to the electrons, on a mesh that stands for a supercell 16 Å wide. The electrons' smearing of 0.4 eV, with which the phonons were calculated, can hide a weak charge-density wave. For the sums over the Fermi surface, the phonons and their coupling were interpolated onto a much denser mesh.", "The remaining notes are on the crystal's structure and ground state.", "Pr is calculated as trivalent, with its 4f electrons held in the core, so their moment and levels are left out. Its PAW file is pslibrary's, regenerated with an added f projector that was set by agreement with VASP.", "The ground state's values with spin–orbit coupling are our DFT code's without it, plus the changes that VASP finds in r²SCAN, since our DFT code can't add it with our PAW files that hold 4f electrons in the core."], "caution": "Some of these results are doubtful; see the notes after them.", "values": {"electron_phonon_coupling_lambda": null, "superconducting_temperature_without_4f_moments_K": null}, "structure": {"cell": {"a": 9.334}, "sites": [["Pr", "2a", 0, 0, 0], ["Ru", "8c", 0.25, 0.25, 0.25], ["Sb", "24g", 0, 0.1579, 0.341]], "relaxed_in": "r²SCAN", "starting_structure": "a calculated one from the Open Quantum Materials Database"}, "ground_state": {"method": "r²SCAN", "program": "our DFT code", "energy_above_hull_meV_per_atom": 0, "magnetic_order_without_4f_moments": "none"}, "notes_on_the_results": {"notes": ["No value is given. Its Fermi surface has features that are too fine for the mesh. There were 2 runs, in which the phonons' mesh, the k-points and the Fermi surface's mesh stood for supercells of the following widths. At 16, 32 and 81 Å, the Fermi surface wasn't well resolved, and λ was 1.10. At 16, 32 and 113 Å, the same happened. No larger mesh was tried, by our limits on a calculation's memory and time.", "The run's numbers follow all the same. They may be far off.", "Coupling: λ = 1.10, with 0.68 states per eV per atom at r²SCAN's Fermi level. The density of states is averaged over much less than 0.1 eV, and a mean over that range differs from it. The phonons that couple have a logarithmic mean of 10.8 meV and a root mean square of 15.4 meV, so λ⟨ω²⟩ = 262 meV². That product goes inversely as the mass of the atoms that move, so it weighs light atoms most, and compares the strength of scattering only between crystals of like masses. The highest phonon is 28.5 meV.", "Phonons under 13.7 meV give half of λ. By wavevector, the 42% of the zone that couples most strongly gives half. The three lowest of the 51 branches give 22%. By the atoms that move, Pr gives 0.22, Ru gives 0.16 and Sb gives 0.73.", "Transition: the isotropic Eliashberg equations give 8.8 K with an assumed repulsion of μ* = 0.13 at the phonons' root mean square energy, 10.7 K with 0.10 and 7.2 K with 0.16. McMillan's formula gives 8.8 K, and Allen and Dynes's 9.5 K.", "The anisotropic equations, which let the gap vary over the Fermi surface as it can in a clean crystal, and follow the density of states away from the Fermi level, give 9.2 K. At a quarter of that temperature, the middle 90% of the states at the Fermi level have gaps of 1.40 to 1.78 meV, a spread of 23% of their mean.", "The coupling makes the electrons 1 + λ = 2.10 times as heavy, and with that their heat capacity over the temperature is γ = 56.97 mJ/(mol K²) per formula unit. The bands alone give a plasma energy of E = 1.9 eV and a Fermi speed of v = 0.22 × 10⁶ m/s, in the mean over directions. Without defects, the London penetration depth is then ħc√(1 + λ)/E = 150 nm. Mitrović's fit gives a superconducting gap of Δ = 1.5 meV for the isotropic transition, and so a coherence length of ħv/(πΔ(1 + λ)) = 14.7 nm.", "With an eighth of the points on the mesh for the Fermi surface, λ comes out 2% higher, and the transition 0.1 K higher. The density of states on the mesh for the Fermi surface is 22% above the converged one, so λ is probably about as much too high. The figure that is given for the states at the Fermi level is the converged one, and not the mesh's. These numbers are from the run at 16, 32 and 113 Å.", "The Fermi level lies on a narrow peak, where the density of states is 48% above its mean over about 0.2 eV either way. The smeared phonons don't feel that peak, and scattering would wash it out, so λ may be too high. The 4f moments of Pr, which would break the pairs and could remove any transition, are left out."], "on_the_method": {"known_error": "In our tests on 39 superconductors it gave 0.3 to 5.5 times the measured transition temperature, and typically 1.3 times, on 20 its λ was typically 1.5 times the value inferred from experiment, and a few metals that hardly superconduct, or don't, got transitions of up to 12 K, but no crystal in those tests has 4f moments. Those runs had passed the checks that this one failed."}}, "run_times": {"this_property": ["Our DFT code, r²SCAN single point, 2 runs (17 atoms): 12 s (3×3×3 k-mesh) and 29 s (6×6×6 k-mesh) on 4 vCPUs (Intel Xeon).", "Our DFT code, r²SCAN relaxation (17 atoms, 5×5×5 k-mesh, 2 steps): 7 s on 16 vCPUs (Intel Xeon).", "Our DFT code, r²SCAN DFPT electron–phonon coupling with its ground state, Boltzmann resistivity and Eliashberg equations, 2 runs (17 atoms, 4×4×4 k-mesh, 2×2×2 q-mesh): 15 min (10×10×10 fine k- and q-mesh) and 20 min (14×14×14 fine k- and q-mesh) on 60 vCPUs (AMD EPYC).", "Together these used 35 vCPU-hours."]}}